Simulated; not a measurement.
{"formula": "Li2PbGeS4", "space_group": "I-42m", "property": "relaxed structure and ground state", "method": {"name": "r²SCANh", "program": "dft", "in_general": "The crystal is relaxed with density functional theory in a plane-wave PAW code, using r²SCANh, a hybrid of r²SCAN with a tenth of exact exchange, with spin. DFT starts from a learned potential's guess (PET-MAD or PET-OMat) where that lies near the starting structure, and from the starting structure too where the guess goes far. A few collinear magnetic orders are tried wherever a moment survives, and the relaxation keeps the starting symmetry unless such an order lowers it. All this is at 0 K, for perfectly ordered crystals, without zero-point energy, spin–orbit coupling, a Hubbard U or long-range dispersion forces. Here r²SCAN relaxes each crystal first and searches its magnetic orders. r²SCANh then relaxes it again on a coarser k-mesh, and its energy is corrected to the usual mesh by the change that r²SCAN shows between the two. That leaves an error of about 2 meV per atom in an insulator, and up to 20 in a metal. Where both functionals give a crystal no moments and a gap of over 0.15 eV, and r²SCAN shows that the coarser mesh displaces its structure, that is corrected in the same way.", "caveats": ["Spin–orbit coupling, which is left out, may narrow this gap. In our tests on 186 insulators with lead, pooled over methods from PBE and r²SCAN to hybrids and G₀W₀, it took 0.3 eV off the gap in the median, and up to 1.4."]}, "values": {"volume_Å3_per_atom": 20.82, "density_g_per_cm3": 4.21, "formation_energy_eV_per_atom": -0.969, "band_gap_eV": 3.17, "least_direct_gap_eV": 3.22, "magnetic_order": "none"}, "structure": {"cell": {"a": 6.517, "c": 7.841}, "sites": [["Li", "4d", 0, 0.5, 0.25], ["Pb", "2a", 0, 0, 0], ["Ge", "2b", 0, 0, 0.5], ["S", "8i", 0.1965, 0.1965, 0.3385]], "relaxed_in": "r²SCANh", "starting_structure": "a measured one from the Crystallography Open Database", "before_relaxation": {"space_group": "I-42m", "cell": {"a": 6.522, "c": 7.76}, "sites": [["Li", "4d", 0, 0.5, 0.25], ["Pb", "2a", 0, 0, 0], ["Ge", "2b", 0, 0, 0.5], ["S", "8i", 0.197, 0.197, 0.3376]]}}, "measured": ["Measured at an unlisted temperature: a = 6.522 Å and c = 7.760 Å (Aitken et al., Chemistry of Materials, 2001; COD 4002652). The relaxed volume is 0.9% larger. In the measured cell, the relaxed fractional coordinates put every atom within 0.01 Å of its measured place."], "notes_on_the_results": {"notes": ["Relaxed Li₂PbGeS₄: space group I-42m, 8 atoms in the primitive cell, 20.82 Å³ per atom, 4.21 g/cm³", "Neighbours: Li has 4 S at 2.46 Å [LiS₄, with angles of 95 and 147°]. Pb has 8 S (4 at 3.07 and 4 at 3.21 Å) [PbS₈ triangular dodecahedron]. Ge has 4 S at 2.21 Å [GeS₄ tetrahedron]. S has 1 Ge at 2.21 Å, 2 Li at 2.46 Å and 2 Pb at 3.07 and 3.21 Å. The shortest Li–Pb distance is 3.80 Å, Li–Ge 3.80 Å, Li–Li 3.92 Å and Pb–Ge 3.92 Å.", "Formation energy: −0.969 eV per atom, from bcc Li (space group Im-3m), fcc Pb (space group Fm-3m), Ge (space group Fd-3m) and orthorhombic S₈ (space group Fddd).", "Magnetism: no moments.", "r²SCAN had relaxed the crystal to 20.93 Å³ per atom.", "Band gap (r²SCANh): 3.17 eV, indirect, from the zone-boundary point k = (0.5, 0, 0.5) to a point near k = (0.71, 0, 0.13). The least direct gap is 3.22 eV, at a point near k = (0.69, 0, 0.17). Spin–orbit coupling, which is left out, may narrow this gap. In our tests on 186 insulators with lead, pooled over methods from PBE and r²SCAN to hybrids and G₀W₀, it took 0.3 eV off the gap in the median, and up to 1.4. On this structure r²SCAN's gap is 2.65 eV, and its least direct gap is 2.71 eV. Here k is in the reciprocal axes of the conventional cell."]}, "run_times": {"this_calculation": ["The learned potential PET-MAD, first guess at the structure, which DFT may not use (8 atoms): 10 s on 4 vCPUs (Intel Xeon).", "r²SCAN single point, 3 runs (8 atoms): from 4 s (3×3×3 k-mesh) to 11 s (75 k-points, spin-polarised) on 4 vCPUs, summing to 20 s.", "r²SCAN relaxation, 2 runs (8 atoms): 17 s (6×6×6 k-mesh, 3 steps) and 19 s (75 k-points, 7 steps) on 4 vCPUs (AMD EPYC).", "r²SCANh relaxation (8 atoms, 3×3×3 k-mesh, 4 steps): 31 s on 16 vCPUs (AMD EPYC).", "r²SCAN single point with band energies, 4 runs (8 atoms, 75 k-points): from 3 s (bands at 15 k-points) to 8 s (bands at 60 k-points) on 4 vCPUs (AMD EPYC), summing to 24 s.", "r²SCANh single point with band energies (8 atoms, 75 k-points, bands at 7 k-points): 2.6 min on 16 vCPUs (AMD EPYC).", "Together these used 56 vCPU-minutes."]}}